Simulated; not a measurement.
{"what": "Modifying a surface, as before an etch: added Cl, on bare Si(100), with buckled dimers (p(2×2))", "coverage": "2 Cl atoms in the cell, which is 1.7 per nm², or 1/4 for each (1×1) cell of the unreconstructed face", "series": "The coverage changes, through 2, 4, 6, 8, 10, 12 and 16 in the cell.", "method": "Plane-wave PAW DFT in our DFT code, with a smooth cutoff centred on 570 eV, a Γ-centred 3×3 mesh, a dipole correction, and Gaussian smearing of 0.02 eV, extrapolated to zero. Slabs and gases were relaxed in r²SCAN+rVV10. RPBE, rev-vdW-DF2 and HSE06 are single points on the r²SCAN+rVV10 structures and lattice, and of those only rev-vdW-DF2 has dispersion. The cell keeps the untreated lattice, so a modified layer can be strained. Energies have no zero-point, thermal or spin–orbit terms, and none is a barrier. Each slab's energy had a search for lower electronic states, spin-polarised ones included (a lighter one in HSE06). Each gas is the lowest of a few shapes, in each functional's own lowest spin, which needn't be the measured ground state.", "starting_surface": "H₁₆Si₅₆, over 118.2 Å². The slab was cut from the bulk crystal, with 7 atomic layers and an H-capped back. The lowest 2 layers and their H are held. The p(2×2) buckling stands in for the real face's closely related c(4×2).", "search": "Basin hopping with short anneals, on the learned potentials PET-MAD-XS and PET-MAD-S (1.6), which have no spin, tried 4,240 structures, with the added atoms on the surface, in its bonds and beneath it. The lowest structures on like materials and with other added elements were also tried here, first on a learned potential. The surface's own atoms could move, but none was added or lost. A structure didn't count if a molecule had come off, if two like added atoms had bonded, if one lay among the held atoms, or if it stood over 6 Å above the starting top. DFT calculated 6 of them and relaxed 2, with PET-MAD-S choosing the optimiser's steps. The lowest in this cell needn't be the real surface's form, nor one that it can reach.", "known_errors": "This kind's check against measurements passed for structures, and missed for energies and levels. In r²SCAN+rVV10, 25 bond lengths of adatoms on metals, Si and Ge were off by a mean 1.3% (0.03 Å), and the commonest site was right in all 30 layers, though for I on Ni(100) the lowest structure was a rebuilt one, and not the measured overlayer. It overbound H, O, Cl and I on metals by a mean 12% of the bond to the free atom (0.41 eV in 14 cases, against a mark of 8%), and by 28% in the four with a halogen. On those 14, rev-vdW-DF2 erred by 12% and RPBE by 5%. They take the lowest calculated coverage, which can be below the measured one. In r²SCAN+rVV10, eight changes of a work function, ionisation energy or electron affinity were off by a mean 38% (0.51 eV, against a mark of 25%), and 11 of 12 measured signs were right. The largest error was 87% (2.6 eV), for O on diamond, where the search found a rebuilt layer that the real surface needn't have. No binding energy was checked on a semiconductor. Against nine measured enthalpies of reactions among main-group gases, the bare electronic energies were off by a mean 2% (0.16 eV) in r²SCAN+rVV10, 8% in RPBE, 5% in rev-vdW-DF2 and 2% in HSE06. Against four of tungsten's fluorides, which also lack spin–orbit coupling, r²SCAN+rVV10 overbound by a mean 7% (0.9 eV). Removal energies haven't been checked against measurements, and aren't etch rates. They can jump by several eV between coverages, with how well the hole heals. Of about 1,600 whose remaining atoms another calculation also reached, a fifth were over 10% lower with the rest in its lowest known form. RPBE's removal energies can be far below the others'. In one test each on Si, TiN and HfO₂, relaxing the slabs in RPBE at its own volume raised them by 1, 5 and 19% (up to 0.65 eV), which closed under a fifth of that difference. A second search, twice as hard and from another seed, ended over 0.05 eV a cell above or below the first in 3 of 78 plain overlayers, and in 33 of 76 rebuilt layers. Those 33 differed by a median 3% of the mean reaction energy (0.04 eV), and four by over 10%. On the same structures and one k-point, VASP differed from our DFT code by a mean 0.7% in both 173 reaction energies (0.01 eV) and 100 removal energies (0.03 eV).", "lowest_structure_in_r²SCAN+rVV10": "The added atoms lie on the surface, and break none of its back bonds.", "reaction_energies_eV (negative is downhill)": [{"reaction": "1/2 Cl₂(g) → Cl(surface)", "mean_from_the_starting_surface": {"r²SCAN+rVV10": -2.83, "RPBE": -2.38, "rev-vdW-DF2": -2.6, "HSE06": -2.67}, "methods_on_its_sign": "they agree"}, {"reaction": "Cl(g) → Cl(surface)", "mean_from_the_starting_surface": {"r²SCAN+rVV10": -4.14, "RPBE": -3.67, "rev-vdW-DF2": -4.02, "HSE06": -3.98}, "methods_on_its_sign": "they agree"}, {"reaction": "HCl(g) → Cl(surface) + 1/2 H₂(g)", "mean_from_the_starting_surface": {"r²SCAN+rVV10": -1.87, "RPBE": -1.47, "rev-vdW-DF2": -1.74, "HSE06": -1.69}, "methods_on_its_sign": "they agree"}], "taking_off_an_atom": {"about": "The energy to take one atom of the surface into the gas, alone or with ligands from within 5 Å. PET-MAD-S ranked up to 12 unlike atoms that have enough within that reach, mostly with only their own and the nearest others, and DFT relaxed what the easiest of those left behind. That had no further search, so each value is an upper bound on its reaction's energy in this cell. A lone atom was taken from a modified site. Bonds and moves are net changes, since a like atom can drop into the hole. Only these products were tried.", "from_this_surface": [{"leaves_as": "SiCl(g)", "its_unpaired_electrons_in_r²SCAN+rVV10": 1, "energy_eV": {"r²SCAN+rVV10": 5.89, "RPBE": 4.96, "rev-vdW-DF2": 5.44, "HSE06": 5.77}, "methods_on_the_sign": "they agree", "bonds_cut": {"Si–Si": 3, "Si–Cl": 1}, "its_ligands": "It had none of its 1 ligand, and took 1 from other atoms.", "atoms_tried": 7, "largest_move_of_the_rest_Å": 0.95}, {"leaves_as": "SiCl₂(g)", "its_unpaired_electrons_in_r²SCAN+rVV10": 0, "energy_eV": {"r²SCAN+rVV10": 5.39, "RPBE": 4.22, "rev-vdW-DF2": 4.73, "HSE06": 5.22}, "methods_on_the_sign": "they agree", "bonds_cut": {"Si–Si": 3, "Si–Cl": 1}, "its_ligands": "It had 1 of its 2 ligands, and took 1 from other atoms.", "atoms_tried": 2, "largest_move_of_the_rest_Å": 0.84}], "from_the_starting_surface": [{"leaves_as": "Si(g)", "its_unpaired_electrons_in_r²SCAN+rVV10": 2, "energy_eV": {"r²SCAN+rVV10": 6.2, "RPBE": 5.56, "rev-vdW-DF2": 5.83, "HSE06": 6.2}, "methods_on_the_sign": "they agree", "bonds_cut": {"Si–Si": 3}, "atoms_tried": 4, "largest_move_of_the_rest_Å": 0.83}]}, "the_modified_layer": {"about": "All in r²SCAN+rVV10, as means over each group. For the surface's own atoms, two numbers are the values before and after the modification. Bonds are judged by distance. A back bond joins two of the starting surface's atoms, other than H and terminal groups, and counts as broken once it's 25% longer or another atom has gone into it. ICOHP (more negative for a stronger covalent bond, and not a bond energy) and the bond order ICOBI come from our DFT code's own, still provisional projection, and compare only between bonds of the same elements. Bader's charges are left out where their basins are in doubt. Löwdin's depend on the projection, and show only trends.", "added_atoms": [{"atoms": "2 Cl, bonded to 1 Si", "height_over_those_Å": 1.94, "Bader_charge_e": -0.78, "Löwdin_charge_e": -0.22, "Cl–Si": {"length_Å": 2.071, "ICOHP_eV": -7.04, "ICOBI": 0.89}}], "lowest_and_highest_added_atom_over_the_starting_top_Å": [1.64, 1.64], "mean_distance_to_the_nearest_like_added_atom_Å": {"Cl": 3.86}, "the_surface's_atoms": [{"atoms": "2 Si, bonded to 1 Cl of the added atoms", "rise_Å": 0.07, "Bader_charge_e": [-0.01, 0.7], "change_of_Löwdin_charge_e": 0.31, "back_bonds_an_atom": {"before": 3.0, "kept": 3.0}, "kept_back_bonds": {"to": "Si", "length_Å": [2.352, 2.377], "ICOHP_eV": [-5.59, -5.28], "ICOBI": [1.0, 0.873]}}], "broken_back_bonds_in_the_cell": 0}, "levels_eV": {"about": "The edges are the highest filled and lowest empty levels on the mesh, from the vacuum over the top face. The whole slab's are often states of its untreated back. They are a thin slab's, which may be surface states, and aren't the bulk's ionisation energy or electron affinity.", "edges": {"r²SCAN+rVV10": {"before": {"whole_slab": [-5.34, -4.99]}, "after": {"whole_slab": [-5.6, -5.05]}}, "HSE06": {"before": {"whole_slab": [-5.5, -4.79]}, "after": {"whole_slab": [-5.79, -4.88]}}}, "rise_of_the_vacuum_level_over_the_held_atoms'_potential": {"r²SCAN+rVV10": 0.24, "RPBE": 0.26, "rev-vdW-DF2": 0.26, "HSE06": 0.28}}, "other_structures": {"others_that_r²SCAN+rVV10_relaxed_to_within_0.01_to_0.2_eV_a_cell": 0}, "structure": {"about": "Relaxed in r²SCAN+rVV10, in Cartesian Å, and without its 48 deepest atoms.", "cell": [[10.872, 0.0, 0.0], [0.0, 10.872, 0.0], [0.0, 0.0, 29.0]], "added": ["Cl 0.02 2.70 12.86", "Cl 2.75 10.84 12.86"], "others": ["Si 5.89 7.70 11.24", "Si 10.47 8.59 11.20", "Si 5.00 3.12 11.20", "Si 0.55 2.16 10.93", "Si 2.26 0.46 10.91", "Si 7.46 6.13 10.51", "Si 8.87 10.11 10.50", "Si 3.48 4.72 10.50", "Si 6.79 9.36 9.78", "Si 4.23 6.80 9.78", "Si 9.52 6.94 9.77", "Si 6.65 4.08 9.77", "Si 4.04 1.48 9.75", "Si 1.24 9.55 9.75", "Si 1.41 3.99 9.71", "Si 9.60 1.31 9.71", "Si 5.44 10.87 8.52", "Si 2.72 8.15 8.52", "Si 8.14 2.72 8.49", "Si 10.86 5.45 8.49", "Si 8.15 8.15 8.24", "Si 5.44 5.44 8.24", "Si 2.73 2.68 8.22", "Si 0.04 10.86 8.22"]}, "run_times": ["r²SCAN+rVV10 relaxation of the starting surface in our DFT code, with other functionals' single points (72 atoms): 426 s on 16 vCPUs (AMD EPYC).", "r²SCAN+rVV10 relaxations of a gas in our DFT code, with other functionals' single points, 7 runs (1 to 3 atoms): 29 to 470 s each on 8 vCPUs (AMD EPYC).", "relaxations with the treatment undone, on the learned potential PET-MAD-S (1.6): 33 s on 16 vCPUs (AMD EPYC).", "r²SCAN+rVV10 relaxations of the surfaces that products leave behind, in our DFT code, with other functionals' single points, 3 runs (71 to 72 atoms): 1,084 to 9,954 s each on 16 vCPUs (AMD EPYC, Intel Xeon).", "HSE06 single points in our DFT code, from r²SCAN+rVV10's states (71 atoms): 52 s on one H200.", "basin hopping on the learned potentials PET-MAD-XS and PET-MAD-S (1.6), 2 runs (74 atoms): 585 to 815 s each on 16 vCPUs (AMD EPYC, Intel Xeon).", "r²SCAN+rVV10 relaxations of a coverage's candidates in our DFT code, with other functionals' single points (74 atoms): 674 s on 16 vCPUs (AMD EPYC).", "relaxations with a learned potential, and not DFT, 2 runs (74 atoms): 1 s each on one shared H100.", "HSE06 single points in our DFT code, from r²SCAN+rVV10's states, 2 runs (71 to 72 atoms): 39 to 69 s each on one H100."]}